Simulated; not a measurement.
{"formula": "Ca4Ti3O10", "space_group": "Pbca", "property": "elastic stiffness", "method": {"name": "r²SCAN, from the stresses under strains of about 1% with the atoms relaxed, at 0 K", "program": "dft", "known_error": "In our tests of r²SCAN on semiconductors and insulators without moments, the bulk modulus was typically 6% from the measured one (167 crystals), and the shear modulus 4%, mostly too high (57)."}, "notes": ["The constants are the independent ones, in Voigt's notation, with x along a and y in the plane of a and b.", "The first three moduli are a polycrystal's, as Hill's means of Reuss's and Voigt's bounds, and they give the sound speeds and the Debye temperature. The hydrostatic bulk modulus is a single crystal's, in the limit of zero pressure. The minimum conductivity is Cahill's estimate of what vibrations alone would carry in the same solid fully disordered, at high temperature, and isn't the crystal's.", "An elastically stable crystal can still have unstable vibrations.", "The remaining notes are on the crystal's structure and ground state.", "The gap in r²SCAN is typically 20 to 30% too narrow, by our tests."], "structure": {"cell": {"a": 5.392, "b": 5.453, "c": 27.007}, "sites": [["Ca", "8c", 0.0056, 0.0391, 0.4304], ["Ca", "8c", 0.0073, 0.5408, 0.7949], ["Ti", "4a", 0, 0, 0], ["Ti", "8c", 0.0005, 0.0082, 0.8578], ["O", "8c", 0.0644, 0.5193, 0.2877], ["O", "8c", 0.0736, 0.5175, 0.5704], ["O", "8c", 0.2104, 0.7125, 0.1512], ["O", "8c", 0.2107, 0.7081, 0.8692], ["O", "8c", 0.2093, 0.7095, 0.9891]], "relaxed_in": "r²SCAN", "starting_structure": "a calculated one from the Materials Project"}, "values": {"bulk_modulus_GPa": 165, "shear_modulus_GPa": 87.6, "young_modulus_GPa": 223, "poisson_ratio": 0.28, "elastically_stable": true, "elastic_constants_GPa": {"C11": 269, "C12": 106, "C13": 123, "C22": 250, "C23": 116, "C33": 285, "C44": 98.2, "C55": 97.6, "C66": 91.8}, "density_g_per_cm3": 3.88, "hydrostatic_bulk_modulus_GPa": 165, "bulk_modulus_bounds_GPa": [165, 166], "shear_modulus_bounds_GPa": [87.0, 88.2], "universal_anisotropy_index": 0.08, "bulk_over_shear_modulus": 1.89, "young_moduli_along_x_y_z_GPa": [201, 189, 206], "linear_compressibilities_along_x_y_z_per_TPa": [2.02, 2.37, 1.68], "longitudinal_sound_speed_km_per_s": 8.53, "transverse_sound_speed_km_per_s": 4.75, "mean_sound_speed_km_per_s": 5.29, "debye_temperature_K": 694, "minimum_lattice_thermal_conductivity_W_per_m_K": 1.9}, "ground_state": {"method": "r²SCAN", "program": "dft", "energy_above_hull_meV_per_atom": 7, "magnetic_order": "none"}, "run_times": {"this_property": ["r²SCAN relaxation in a fixed cell for the elastic constants, 4 runs (68 atoms, 30 k-points): from 5 s to 6 s (both of those: 6 steps) on one H100 GPU, summing to 21 s.", "r²SCAN relaxation in a fixed cell for the elastic constants, 2 runs (68 atoms, 30 k-points): 66 s (7 steps) and 78 s (6 steps) on 16 vCPUs (AMD EPYC).", "r²SCAN relaxation in a fixed cell for the elastic constants (68 atoms, 30 k-points, 3 steps): 2.2 min on 4 vCPUs (AMD EPYC).", "Together these used 47 vCPU-minutes and 21 s of an H100."]}}